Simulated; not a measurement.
{"formula": "Bi2O2(SeO3)", "space_group": "Aem2", "property": "barrier to an ion's migration", "of": {"ion": "Bi", "charge": 3, "mechanism": "vacancy", "path": "the easiest"}, "method": {"name": "a search for hops in the learned potential PET-MAD, which gave no path to be calculated in r²SCAN+rVV10", "program": "UPET 0.3.1 and ASE 3.30", "known_error": "Ions with a charge of over 2, whose supercells err more, weren't tested against measurements, but plain r²SCAN missed 15 measured barriers of other vacancies by 0.12 eV on average."}, "notes": ["Within one search, any second potential only recalculates the energies, with no atom moved, and its figures aren't given here.", "The values leave out spin–orbit coupling.", "The remaining notes are on the crystal's structure and ground state.", "Without spin–orbit coupling, a wide gap in r²SCAN+rVV10 of an oxide of Bi is typically within about 10% of the measured edge of absorption.", "With spin–orbit coupling a gap in r²SCAN+rVV10 is usually too narrow, so it needn't be nearer the real one than the gap without."], "caution": "The crystal's structure or ground state is in some doubt; see the notes after the results.", "values": {"barrier_eV": null}, "structure": {"cell": {"a": 11.324, "b": 16.244, "c": 5.475}, "sites": [["Bi", "4c", 0.1193, 0.25, 0], ["Bi", "4c", 0.379, 0.25, 0.4682], ["Bi", "8d", 0.1113, 0.0851, 0.4653], ["Se", "8d", 0.3599, 0.0852, 0.9533], ["O", "4a", 0, 0, 0.2499], ["O", "4c", 0.2045, 0.25, 0.3635], ["O", "8d", 0.0109, 0.1625, 0.1958], ["O", "8d", 0.2301, 0.0548, 0.0796], ["O", "8d", 0.3029, 0.1565, 0.7525], ["O", "8d", 0.4221, 0.1452, 0.1732]], "relaxed_in": "r²SCAN+rVV10", "starting_structure": "a measured one from the Crystallography Open Database"}, "ground_state": {"method": "r²SCAN+rVV10", "program": "dft", "energy_above_hull_meV_per_atom": 0, "magnetic_order": "none"}, "notes_on_the_results": {"notes": ["No barrier is given, since in the learned potential PET-MAD the atoms round the vacancy rearrange too far for it to be followed from site to site. That rests on structures that the potential relaxed and DFT didn't.", "The remaining notes are on the crystal's structure and ground state.", "The ground state's band edges weren't searched for again with spin–orbit coupling, so its gap with that may be too wide."]}, "run_times": {"this_property": ["The learned potential PET-MAD, relaxations and nudged elastic bands for a vacancy's hops, unfinished (95 atoms): 2.6 min on 16 vCPUs (AMD EPYC)."]}}